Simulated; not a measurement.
{"property": "adsorption energy", "adsorbate": "ZnEt2", "adsorbate_name": "diethylzinc", "adsorbate_formula": "C4H10Zn", "surface": "graphite(0001)", "series": ["Adsorption of ZnEt2 on layered materials, changing the material"], "definition": "The energy of the slab with one adsorbate, less those of the relaxed clean slab and the free adsorbate, so that a negative one means binding. It has no zero-point, thermal or spin–orbit term.", "method": "Plane-wave PAW DFT, with a dipole correction and Gaussian smearing of 0.2 eV, extrapolated to none. r²SCAN+rVV10 relaxed the slabs at a cutoff of 570 eV with a shifted 3×3 mesh. rev-vdW-DF2 and RPBE-D3 are self-consistent single points on those structures, at 510 eV. D3 is the dftd3 library's, with zero damping for RPBE. The free adsorbate is in a box, at Γ with 0.01 eV of smearing, relaxed from a conformer that the learned potential OrbMol chose. The DFT code's cutoffs are the middle of a smooth edge, and its single points have its search for lower electronic states. The slab's runs have no spin.", "slab": "The slab was cut from the bulk crystal, with 3 sheets. The lowest 2 are held. Its cell has 150 C, and one adsorbate on one side, which is 0.77 per nm².", "search": "The learned potential PET-MAD with D3 and another learned potential proposed poses from 240 starts and 48 further moves. DFT took a few steps in 10 trials, and went on to relax 3. The search was for the whole molecule, and didn't look for its reactions, whose products may lie much lower. Starts were put in contact, so a barrier may lie between the gas and a structure here.", "known_errors": "Against 9 measured energies of hydrocarbons, N₂ and CO on graphite or graphene, r²SCAN+rVV10 passed our check. It missed them by 0.01 eV on average (3% of their mean), and changes between like cases by 0.02 eV (7%). The other methods' errors in the energies were 6% in rev-vdW-DF2 and 6% in RPBE-D3. None of those adsorbates had Zn, so this case counts as unchecked. In 76 adsorptions of molecules on silicon and, less often, its oxide and nitride, mostly weak ones, the mean differences from our values corrected to CCSD(T) were 8% (0.05 eV) for r²SCAN+rVV10, 10% for rev-vdW-DF2, 12% for ωB97M-V, 15% for RPBE-D3 and 17% for HSE06-D3. In 70 random cases, two searches that were at least as thorough as this one differed by over 0.05 eV in five (by up to 1.2 eV, or about 50%), and in a sixth only one of them found a minimum with the molecule whole. So a lower structure is missed in a few per cent or more. In 25 cases, 1.3 to 2 times the area moved the energy by 0.02 eV on average (1%), and 0.19 at most. In 27 cases on nine crystalline faces, a slab half as thick again moved it by 0.01 eV on average (1%) and 0.08 at most, but on rutile TiO₂(110) the thickness moved it by up to 0.3 eV (12%).", "adsorption_energy_eV": {"r²SCAN+rVV10": -0.56, "rev-vdW-DF2": -0.51, "RPBE-D3": -0.56}, "agreement": "The 3 functionals agree on the sign. They span 0.05 eV, or 9% of r²SCAN+rVV10's value.", "log10_of_the_desorption_rate_per_s": {"about": "Only an estimate, which takes the binding energy for the barrier. Its prefactor of 1e16 per second is assumed, and could be off by two or three powers of ten. Each 0.1 eV of error in the energy is about another, and r²SCAN+rVV10 mostly binds too strongly, so the true rate is probably higher, and may lie outside the range. A reaction may come first.", "150 °C": {"r²SCAN+rVV10": 9, "range_over_the_functionals": [9, 10]}, "300 °C": {"r²SCAN+rVV10": 11, "range_over_the_functionals": [11, 12]}}, "in_r²SCAN+rVV10": {"geometry": {"about": "A bond here is a distance within 0.4 Å of the sum of two covalent radii, or 0.3 Å with H.", "binding": "No atom of it is within bonding distance of the surface, and it has no ordinary hydrogen bond.", "pair_that_comes_nearest_to_a_bond_ang": {"adsorbate Zn to surface C": 3.45}, "height_of_its_lowest_Zn_over_the_outermost_C_ang": 3.37, "largest_move_in_the_slab_but_for_H_ang": {"C": 0.11}, "shortest_distance_to_its_periodic_images_ang": 4.46}, "parts_of_the_energy_eV": {"straining_the_slab": 0.0, "straining_the_adsorbate": 0.01, "between_its_periodic_images_without_the_slab": 0.0, "joining_the_two_in_those_shapes": -0.57}, "rVV10's_term_within_the_whole_eV": -0.37, "bader_charges_e": {"net_on_the_adsorbate's_atoms": 0.0}, "dipole_of_the_free_adsorbate_debye": 0.04, "work_function_clean_and_covered_eV": [4.29, 4.33], "other_relaxed_structures": [{"binding": "No atom of it is within bonding distance of the surface, and it has no ordinary hydrogen bond.", "energy_from_the_same_zero_eV": -0.51}], "structure": {"about": "In Å, from the slab's nearest atom, with z along the outward normal.", "cell_ang": [[12.274, 0.0, 0.0], [-6.137, 10.629, 0.0], [0.0, 0.0, 31.0]], "adsorbate": ["Zn -3.03 1.77 3.38", "C -5.93 1.34 3.47", "C -4.85 2.43 3.44", "H -6.94 1.76 3.45", "H -5.85 0.65 2.62", "H -5.85 0.73 4.38", "H -4.94 3.07 4.32", "H -5.01 3.08 2.58", "C -0.13 2.18 3.47", "C -1.21 1.10 3.43", "H -0.20 2.79 4.38", "H 0.88 1.76 3.45", "H -0.21 2.87 2.63", "H -1.06 0.44 2.57", "H -1.12 0.45 4.31"], "nearest_atoms_of_the_slab": ["C 0.00 0.00 0.00", "C -1.23 -0.71 0.00", "C -4.91 4.25 0.00", "C -6.14 3.54 0.00", "C -4.91 0.00 0.00", "C -1.23 3.54 0.00", "C -4.91 1.42 0.00", "C -1.23 2.13 0.00", "C -3.68 3.54 0.00", "C 0.00 1.42 0.00", "C -2.46 0.00 0.00", "C -6.14 -0.71 0.01", "C 0.00 4.25 0.01", "C -6.14 2.13 0.00", "C -3.68 2.13 -0.01", "C 1.23 3.54 0.01", "C 1.23 2.13 0.01", "C -2.45 1.42 0.00", "C -7.36 0.00 0.01", "C -7.36 1.42 0.01", "C 1.23 -0.71 0.01", "C -1.23 -2.13 0.01", "C -4.91 5.67 0.01", "C -3.68 -0.71 0.01", "C -7.36 4.25 0.01", "C -2.46 4.25 0.01", "C 2.46 1.42 0.01", "C -6.14 -2.13 0.01"]}}, "orbital_levels_from_the_vacuum_eV": {"about": "An empty level within 1.2 eV of the vacuum is left out.", "r²SCAN+rVV10": {"free_adsorbate": {"highest_filled": -5.64}}}, "runs_below": "They are those on the slab with its adsorbate, and any that ran out of memory. The references' had like inputs, and are left out with their warnings. The first steps were stopped after six on purpose, which the DFT code can call a failure.", "run_times": ["run in the DFT code that needed more memory: 34 s on 8 vCPUs (AMD EPYC).", "relaxations with a learned potential, and not DFT (165 atoms): 31 s on one shared H100.", "search for poses with the learned potential PET-MAD-S 1.6.0 and D3 (165 atoms): 3,349 s on 16 vCPUs (AMD EPYC).", "r²SCAN+rVV10 first steps from several poses in the DFT code, 3 runs (165 atoms): 640 to 2,123 s each on 8 vCPUs (AMD EPYC, Intel Xeon).", "r²SCAN+rVV10 relaxation, 3 runs (165 atoms): 145 to 994 s each on 8 vCPUs (AMD EPYC).", "r²SCAN+rVV10 single point, 2 runs (165 atoms): 167 to 415 s each on 8 vCPUs (AMD EPYC, Intel Xeon).", "rev-vdW-DF2 and RPBE single points (165 atoms): 370 s on 8 vCPUs (Intel Xeon)."]}